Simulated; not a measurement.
{"formula": "Cs2TlYCl6", "space_group": "P2_1/c", "property": "electric field gradients and quadrupole couplings", "method": {"name": "r²SCAN+rVV10", "program": "dft", "known_error": "In our tests on 74 crystals, 83 quadrupole couplings of various elements lay typically 10% from the measured ones, and within 25% four times in five, though small ones can be far off."}, "notes": ["The gradients are for atoms at rest. Vzz is the tensor's principal value of largest size. A coupling is the size of eQVzz/h, for the isotope's tabulated quadrupole moment Q (Stone, IAEA, INDC(NDS)-0833, 2021). A site's number counts its element's sites in the structure's order.", "Spin–orbit coupling is left out, which can move the gradients at and beside Tl. In our tests it moved some heavy elements' by next to nothing, and Bi's in Bi₂Se₃ by over half.", "We haven't compared a gradient at Tl with measurement, so the known error doesn't cover it.", "The remaining notes are on the crystal's structure and ground state.", "The gap of a halide in r²SCAN+rVV10 is typically 25 to 35% too narrow, by our tests.", "With spin–orbit coupling a gap in r²SCAN+rVV10 is usually too narrow, so it needn't be nearer the real one than the gap without."], "caution": "Some of these results are doubtful; see the notes after them.", "structure": {"cell": {"a": 7.576, "b": 8.128, "c": 13.454, "beta": 123.47}, "sites": [["Cs", "4e", 0.2284, 0.0654, 0.7521], ["Tl", "2a", 0, 0, 0], ["Y", "2d", 0.5, 0, 0.5], ["Cl", "4e", 0.177, 0.1728, 0.4666], ["Cl", "4e", 0.2921, 0.7229, 0.4645], ["Cl", "4e", 0.3402, 0.0141, 0.2701]], "relaxed_in": "r²SCAN+rVV10", "starting_structure": "a calculated one from the Alexandria database"}, "values": {"sites": {"Cs": {"Vzz_1e21_V_per_m2": 2.72, "asymmetry": 0.97, "isotope": "133Cs", "quadrupole_coupling_size_MHz": 0.225, "highest_NQR_line_MHz": 0.043}, "Tl": {"Vzz_1e21_V_per_m2": 2.07, "asymmetry": 0.69}, "Y": {"Vzz_1e21_V_per_m2": 0.73, "asymmetry": 0.57}, "Cl1": {"Vzz_1e21_V_per_m2": 3.88, "asymmetry": 0.2, "Vzz_axis": "towards a neighbouring Y", "isotope": "35Cl", "quadrupole_coupling_size_MHz": 7.67, "highest_NQR_line_MHz": 3.86}, "Cl2": {"Vzz_1e21_V_per_m2": 4.08, "asymmetry": 0.23, "Vzz_axis": "towards a neighbouring Y", "isotope": "35Cl", "quadrupole_coupling_size_MHz": 8.06, "highest_NQR_line_MHz": 4.07}, "Cl3": {"Vzz_1e21_V_per_m2": 4.02, "asymmetry": 0.24, "Vzz_axis": "towards a neighbouring Y", "isotope": "35Cl", "quadrupole_coupling_size_MHz": 7.94, "highest_NQR_line_MHz": 4.01}}}, "ground_state": {"method": "r²SCAN+rVV10", "program": "dft", "energy_above_hull_meV_per_atom": 16, "magnetic_order": "none"}, "notes_on_the_results": {"notes": ["By Löwdin's projections, Cl1's p orbital along the axis of Vzz holds 1.77 electrons, and the two across it 1.85 each on average; Cl2's p orbital along the axis of Vzz holds 1.77 electrons, and the two across it 1.85 each on average; Cl3's p orbital along the axis of Vzz holds 1.77 electrons, and the two across it 1.85 each on average. These counts move charge from anions to cations, so they compare only between sites with like neighbours, and to about 0.03 electron. In our tests an imbalance of under 0.2 electron followed the gradient poorly.", "Where the asymmetry is near 1, Vzz's sign and axis say little.", "The remaining notes are on the crystal's structure and ground state.", "Learned potentials relaxed some other structures of this formula and put them higher, and DFT didn't calculate them, so one may still be lower."]}, "run_times": {"this_property": ["r²SCAN+rVV10 single point with electric field gradients (20 atoms, 60 k-points): 20 s on 16 vCPUs (Intel Xeon).", "r²SCAN+rVV10 single point (20 atoms, 60 k-points): 28 s on 16 vCPUs (Intel Xeon).", "Together these used 13 vCPU-minutes."]}}